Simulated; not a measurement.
{"formula": "VO2", "space_group": "P2_1/c", "property": "magnetic ground state among collinear orders", "method": {"name": "r²SCAN+U (U = 1 eV on V)", "program": "dft", "known_error": "On oxides and halides with a U in our tests, it told rightly whether a magnet has a net moment or is an antiferromagnet in 158 of 184, missed measured ordered moments by 0.3 μB on average, and gave an order to 10 of 11 that really have none. Its competing phases and elements may have used any of our builds. Put on one zero, their energies agreed within 0.13 meV per atom in nine of ten, but about one magnetic run in fifty ended in another state."}, "notes": ["The moments are spins alone, and a site's is that within a sphere whose radius is about 0.4 of its atom's shortest bond.", "A label such as V1 counts that element's sites, in the structure's order.", "A crystal with this formula and space group has been made, but this one began from another, predicted structure, and needn't have the same arrangement of atoms.", "A U can give moments to a compound with one d electron that really has none, as it does the metal SrVO₃, and VO₂, whose ions really pair."], "caution": "Some of these results are doubtful; see the notes after them.", "values": {"magnetic_order": "ferromagnetic", "kind_of_order_is_decided_in_this_method": true, "net_moment_μB_per_formula_unit": 1.0, "magnetisation_T": 0.38, "site_moments_μB": {"V1": 0.82, "V2": 0.85, "O1": -0.04, "O2": -0.08, "O3": -0.07, "O4": -0.08}, "list_of_orders": [{"order": "parallel spins", "energy_meV_per_magnetic_atom": 0}, {"order": "spins opposed in all of the V1–V1 pairs at 2.88 Å, none of the V2–V2 pairs at 2.97 Å, all of the V1–V2 pairs at 3.43 Å, none of the V2–V2 pairs at 3.50 Å, all of the V1–V1 pairs at 3.55 Å and all of the V1–V2 pairs at 3.68 Å", "energy_meV_per_magnetic_atom": 25}, {"order": "spins opposed in none of the V1–V1 pairs at 2.88 Å, none of the V2–V2 pairs at 2.97 Å, all of the V1–V2 pairs at 3.43 Å, all of the V2–V2 pairs at 3.50 Å, all of the V1–V1 pairs at 3.55 Å and none of the V1–V2 pairs at 3.68 Å", "energy_meV_per_magnetic_atom": 26}, {"order": "spins opposed in all of the V1–V1 pairs at 2.88 Å, all of the V2–V2 pairs at 2.97 Å, none of the V1–V2 pairs at 3.43 Å, none of the V2–V2 pairs at 3.50 Å, none of the V1–V1 pairs at 3.55 Å and all of the V1–V2 pairs at 3.68 Å", "energy_meV_per_magnetic_atom": 31}]}, "structure": {"cell": {"a": 5.386, "b": 5.062, "c": 9.061, "beta": 90.24}, "sites": [["V", "4e", 0.0936, 0.1467, 0.1247], ["V", "4e", 0.394, 0.6305, 0.1325], ["O", "4e", 0.1115, 0.0384, 0.7302], ["O", "4e", 0.1457, 0.6876, 0.5033], ["O", "4e", 0.3475, 0.1701, 0.5133], ["O", "4e", 0.389, 0.546, 0.7246]], "relaxed_in": "r²SCAN+U (U = 1 eV on V)", "starting_structure": "a calculated one from the Materials Project"}, "ground_state": {"method": "r²SCAN+U", "program": "dft", "energy_above_hull_meV_per_atom": 25}, "notes_on_the_results": {"notes": ["By their coarse meshes of k-points, the list's energies can be several meV off.", "The crystal lies 25 meV per atom above another structure of this formula, one from our own calculations in space group P2_1/c too but with its atoms arranged differently.", "Another structure of this formula, a measured one (COD 3000344) in space group P2_1/c too but with its atoms arranged differently, lies 16 meV per atom below the crystal.", "The pairs that O bridges at over 140° are V–O–V at 3.68 Å (159°) and 3.79 Å (156°).", "This is the lowest state found from 17 collinear starts. The list's distances and energies, per V, are from rougher runs with fewer k-points, on the structure relaxed from parallel spins. With the two compared states relaxed and with the full k-points, the best other state lies 22 meV per V higher. The list leaves out further states, from +26 up.", "The electrons with a U may settle in several states, and this is the lowest that a search found in this cell."]}}